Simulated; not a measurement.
{"what": "Modifying a surface, as before an etch: added HF, on a rearranged form of amorphous Si₃N₄ with F and NH", "coverage": "6 HF molecules in the cell, which is 5.2 per nm²", "series": "The coverage changes, through 1, 2, 4, 6 and 8 in the cell.", "method": "Plane-wave PAW DFT in our DFT code, with a smooth cutoff centred on 570 eV, a Γ-centred 2×2 mesh, a dipole correction, and Gaussian smearing of 0.02 eV, extrapolated to zero. Slabs and gases were relaxed in r²SCAN+rVV10. RPBE, rev-vdW-DF2 and HSE06 are single points on the r²SCAN+rVV10 structures and lattice, and of those only rev-vdW-DF2 has dispersion. The cell keeps the untreated lattice, so a modified layer can be strained. Energies have no zero-point, thermal or spin–orbit terms, and none is a barrier. Each slab's energy had a search for lower electronic states, spin-polarised ones included (a lighter one in HSE06). Each gas is the lowest of a few shapes, in each functional's own lowest spin, which needn't be the measured ground state.", "starting_surface": "F₅H₁₈N₄₁Si₃₁, over 116.4 Å². The slab was cut from a glass that learned NEP potentials quenched from the melt, and that r²SCAN+rVV10 relaxed to zero stress. Its lower part is held, and the cut bonds there are capped with H. The learned PET-MAD-S 1.6 annealed both the glass and the slab's top, and r²SCAN+rVV10 then chose among several forms. This is one patch of 1.2 nm² of one glass, whose sites differ from each other and from other patches'. Its top has tetrahedra that share an edge, which may be unusually reactive. All that, and any count in its name, describes the surface as it was first made. A further search with nothing added, on learned potentials and then in DFT, found a rearranged form, which is the start here. Its energy against the first, in eV a cell, is -1.71 in r²SCAN+rVV10, -2.03 in RPBE and -1.61 in rev-vdW-DF2. Back bonds broken: 8 Si–N. New ones: 8 Si–N. Pairs of tetrahedra that share an edge, which may be unusually reactive: 7, against 5 at first. Some H has gone into the slab, down to 1.8 Å under the first form's top cation. Atoms other than H, N, O, S and halogens that lie over 1.2 Å from the first places that they best match: 5 Si (up to 2.2 Å; 1 lifted, by up to 1.9). A real surface needn't have this form.", "search": "Basin hopping with short anneals, on the learned potentials PET-MAD-XS and PET-MAD-S (1.6), which have no spin, tried 8,202 structures, with the added atoms on the surface, in its bonds and beneath it. From the lowest, 400 more were tried on another learned potential. The lowest from a search that began on the surface as it was first made was a start and a candidate too. The lowest structures at a neighbouring coverage (after a further search) were also tried here, first on a learned potential. The structure shown was missed by this coverage's own search, and found by a further search from a neighbouring coverage's lowest. The surface's own atoms could move, but none was added or lost. A structure didn't count if a molecule had come off (but for a hydride that hydrogen bonds hold), if two like added atoms had bonded, if one lay among the held atoms, or if it stood over 6 Å above the starting top. DFT calculated 29 of them and relaxed 22, with PET-MAD-S choosing the optimiser's steps. The lowest in this cell needn't be the real surface's form, nor one that it can reach.", "known_errors": "This surface's values haven't been checked against measurements. On elemental metals, r²SCAN+rVV10 overbound 14 measured adatoms by a mean 12% of their bonds (0.41 eV), and RPBE erred by 5%. Against nine measured enthalpies of reactions among main-group gases, the bare electronic energies were off by a mean 2% (0.16 eV) in r²SCAN+rVV10, 8% in RPBE, 5% in rev-vdW-DF2 and 2% in HSE06. Against four of tungsten's fluorides, which also lack spin–orbit coupling, r²SCAN+rVV10 overbound by a mean 7% (0.9 eV). Removal energies haven't been checked against measurements, and aren't etch rates. They can jump by several eV between coverages, with how well the hole heals. Of about 1,600 whose remaining atoms another calculation also reached, a fifth were over 10% lower with the rest in its lowest known form. RPBE's removal energies can be far below the others'. In one test each on Si, TiN and HfO₂, relaxing the slabs in RPBE at its own volume raised them by 1, 5 and 19% (up to 0.65 eV), which closed under a fifth of that difference. A second search, twice as hard and from another seed, ended over 0.05 eV a cell above or below the first in 3 of 78 plain overlayers, and in 33 of 76 rebuilt layers. Those 33 differed by a median 3% of the mean reaction energy (0.04 eV), and four by over 10%. On the same structures and one k-point, VASP differed from our DFT code by a mean 0.7% in both 173 reaction energies (0.01 eV) and 100 removal energies (0.03 eV). Lower structures can still have been missed. A rebuilt layer's shift of levels depends on the structure that its search ended in, which all the methods share. In 76 such layers a second search moved it by a mean 22% (0.24 eV) in r²SCAN+rVV10, and by up to 2 eV, with a change of sign. It moved 78 plain overlayers' shifts by a mean 4%, and seven of those by 0.05 to 0.5 eV.", "lowest_structure_in_r²SCAN+rVV10": "Back bonds broken in the cell: 8 (3 of them to the starting surface's bridging OH, NHₓ or F). Added atoms that lie beneath a neighbour, other than H on N, O or a halogen: 0. Atoms other than H, N, O, S and halogens that lie over 1.2 Å from the starting places that they best match: 3 Si (up to 4.7 Å). Still whole: 0 of the 6 HF. New bonds among the surface's own atoms: 2 Si–N.", "reaction_energies_eV (negative is downhill)": [{"reaction": "HF(g) → HF(surface, split or whole)", "mean_from_the_starting_surface": {"r²SCAN+rVV10": -1.93, "RPBE": -1.45, "rev-vdW-DF2": -1.72, "HSE06": -1.69}, "methods_on_its_sign": "they agree", "mean_from_4_to_6_in_the_cell": {"r²SCAN+rVV10": -1.48, "RPBE": -1.11, "rev-vdW-DF2": -1.34, "HSE06": -1.24}}], "taking_off_an_atom": {"about": "The energy to take one atom of the surface into the gas, alone or with ligands from within 5 Å. PET-MAD-S ranked up to 12 unlike atoms that have enough within that reach, mostly with only their own and the nearest others, and DFT relaxed what the easiest of those left behind. That had no further search, so each value is an upper bound on its reaction's energy in this cell. A lone atom was taken from a modified site. Bonds and moves are net changes, since a like atom can drop into the hole. Only these products were tried.", "from_this_surface": [{"leaves_as": "SiF₄(g)", "its_unpaired_electrons_in_r²SCAN+rVV10": 0, "energy_eV": {"r²SCAN+rVV10": 2.11, "RPBE": 1.02, "rev-vdW-DF2": 1.85, "HSE06": 1.46}, "methods_on_the_sign": "they agree", "bonds_cut": {"Si–F": 2, "Si–N": 2}, "net_bonds_gained_by_the_rest": {"Si–N": 2}, "its_ligands": "It had 2 of its 4 ligands, and took 2 from other atoms.", "atoms_tried": 7, "largest_move_of_the_rest_Å": 3.1}, {"leaves_as": "NH₃(g)", "its_unpaired_electrons_in_r²SCAN+rVV10": 0, "energy_eV": {"r²SCAN+rVV10": 2.53, "RPBE": 1.82, "rev-vdW-DF2": 2.3, "HSE06": 2.27}, "methods_on_the_sign": "they agree", "bonds_cut": {"Si–N": 1, "N–H": 1}, "net_bonds_gained_by_the_rest": {"Si–N": 1}, "its_ligands": "It had 2 of its 3 ligands, and took 1 from other atoms.", "atoms_tried": 7, "largest_move_of_the_rest_Å": 1.16, "with_the_rest_in_its_lowest_known_form": {"about": "Another calculation reached a lower structure of the remaining atoms, by taking NH₃ off the surface with added HF (6 in the cell), in another structure of that surface. Getting there from this one may take several hops, which weren't calculated.", "energy_eV": {"r²SCAN+rVV10": 0.9, "RPBE": 0.35, "rev-vdW-DF2": 0.85, "HSE06": 0.58}}}]}, "the_modified_layer": {"about": "All in r²SCAN+rVV10, as means over each group. For the surface's own atoms, two numbers are the values before and after the modification. Bonds are judged by distance. A back bond joins two of the starting surface's atoms, other than H and terminal groups, and counts as broken once it's 25% longer or another atom has gone into it. ICOHP (more negative for a stronger covalent bond, and not a bond energy) and the bond order ICOBI come from our DFT code's own, still provisional projection, and compare only between bonds of the same elements. Bader's charges are left out where their basins are in doubt. Löwdin's depend on the projection, and show only trends.", "added_atoms": [{"atoms": "6 F, bonded to 1 Si", "height_over_those_Å": 0.65, "Bader_charge_e": -0.88, "Löwdin_charge_e": -0.48, "F–Si": {"length_Å": 1.593, "ICOHP_eV": -8.71, "ICOBI": 0.64}}, {"atoms": "6 H, bonded to 1 N", "height_over_those_Å": 0.54, "Bader_charge_e": 0.43, "Löwdin_charge_e": 0.34, "H–N": {"length_Å": 1.014, "ICOHP_eV": -8.94, "ICOBI": 0.84}}], "lowest_and_highest_added_atom_over_the_starting_top_Å": [-4.06, 1.67], "mean_distance_to_the_nearest_like_added_atom_Å": {"H": 3.78, "F": 3.4}, "the_surface's_atoms": [{"atoms": "5 N, bonded to 1 H of the added atoms", "rise_Å": 0.02, "Bader_charge_e": [-2.3, -1.94], "change_of_Löwdin_charge_e": 0.05, "back_bonds_an_atom": {"before": 2.8, "kept": 1.8, "broken": 1.0}, "kept_back_bonds": {"to": "Si", "length_Å": [1.745, 1.708], "ICOHP_eV": [-8.12, -8.49], "ICOBI": [0.814, 0.824]}}, {"atoms": "1 lifted N, bonded to 1 H of the added atoms", "rise_Å": 2.43, "Bader_charge_e": [-2.02, -1.59], "change_of_Löwdin_charge_e": 0.07, "back_bonds_an_atom": {"before": 2.0, "kept": 0.0, "broken": 2.0, "new": {"Si": 1.0}}}, {"atoms": "4 Si, bonded to 1 F of the added atoms", "rise_Å": 0.46, "Bader_charge_e": [3.23, 3.29], "change_of_Löwdin_charge_e": 0.15, "back_bonds_an_atom": {"before": 3.5, "kept": 2.5, "broken": 1.0}, "kept_back_bonds": {"to": "N", "length_Å": [1.725, 1.705], "ICOHP_eV": [-8.22, -8.62], "ICOBI": [0.797, 0.827]}}, {"atoms": "1 Si, bonded to 2 F of the added atoms", "rise_Å": 0.85, "Bader_charge_e": [3.2, 3.31], "change_of_Löwdin_charge_e": 0.3, "back_bonds_an_atom": {"before": 4.0, "kept": 1.0, "broken": 3.0, "new": {"N": 1.0}}, "kept_back_bonds": {"to": "N", "length_Å": [1.749, 1.692], "ICOHP_eV": [-7.81, -8.84], "ICOBI": [0.779, 0.844]}}], "broken_back_bonds_in_the_cell": 8}, "levels_eV": {"about": "The edges are the highest filled and lowest empty levels on the mesh, from the vacuum over the top face. The whole slab's are often states of its untreated back, so the upper half's take only levels with a third or more of their weight above about the starting slab's middle, and can jump by 1 eV or more as a level crosses that share. They are a thin slab's, which may be surface states, and aren't the bulk's ionisation energy or electron affinity.", "edges": {"r²SCAN+rVV10": {"before": {"whole_slab": [-6.5, -2.21], "upper_half": [-6.5, -2.21]}, "after": {"whole_slab": [-6.51, -1.98], "upper_half": [-6.51, -1.41]}}, "HSE06": {"before": {"whole_slab": [-7.16, -2.02], "upper_half": [-7.16, -2.02]}, "after": {"whole_slab": [-7.19, -2.0], "upper_half": [-7.19, -1.27]}}}, "rise_of_the_vacuum_level_over_the_held_atoms'_potential": {"r²SCAN+rVV10": 0.02, "RPBE": 0.03, "rev-vdW-DF2": 0.01, "HSE06": 0.04}}, "other_structures": {"others_that_r²SCAN+rVV10_relaxed_to_within_0.01_to_0.2_eV_a_cell": 1, "some_with_other_sites_or_bonds (which needn't be the next lowest)": [{"r²SCAN+rVV10_energy_above_this_one_eV_a_cell": 0.19, "added_atoms": "6 F bonded to 1 Si; 6 H bonded to 1 N. Broken bonds of the surface's own: 9. New ones: 3."}, {"r²SCAN+rVV10_energy_above_this_one_eV_a_cell": 0.28, "added_atoms": "6 F bonded to 1 Si; 6 H bonded to 1 N. Broken bonds of the surface's own: 7. New ones: 1."}, {"r²SCAN+rVV10_energy_above_this_one_eV_a_cell": 0.54, "added_atoms": "6 F bonded to 1 Si; 6 H bonded to 1 N. Broken bonds of the surface's own: 6. New ones: 1."}]}, "structure": {"about": "Relaxed in r²SCAN+rVV10, in Cartesian Å, and without its 25 deepest atoms.", "cell": [[10.728, 0.0, 0.0], [0.593, 10.854, 0.0], [0.0, 0.0, 28.0]], "added": ["F 2.63 4.04 12.78", "H 0.65 8.68 11.17", "H 0.96 4.91 10.82", "F 9.84 10.58 10.72", "H 2.16 0.30 10.21", "F 4.20 5.66 9.82", "H 5.75 8.58 9.77", "F 6.31 4.26 9.61", "F 2.30 2.07 8.52", "H 10.55 2.40 7.90", "F 10.76 4.39 7.78", "H 9.35 9.55 7.05"], "others": ["F 2.09 1.83 11.68", "Si 2.58 3.31 11.38", "F 7.56 9.58 11.04", "H 4.71 2.41 11.02", "F 4.97 0.24 10.74", "N 4.12 3.17 10.68", "N 1.53 4.19 10.39", "N 0.72 8.05 10.38", "H 1.62 7.60 10.37", "Si 8.57 10.06 9.93", "F 7.02 7.09 9.85", "F 8.56 2.99 9.72", "H 1.00 3.70 9.68", "N 3.25 10.45 9.67", "Si 4.74 4.20 9.49", "Si 4.90 10.64 9.38", "H 8.65 5.14 9.11", "N 9.05 8.69 9.02", "N 7.46 0.51 8.98", "N 5.51 9.07 8.91", "Si 10.78 8.50 8.88", "Si 8.01 7.36 8.63", "Si 8.41 1.91 8.57", "N 8.87 5.91 8.50", "Si 2.48 9.78 8.32", "N 0.80 9.93 8.22", "N 4.73 1.00 8.20", "H 2.04 5.16 8.10", "N 3.05 8.13 8.10", "N 9.95 1.60 8.00", "N 4.29 3.75 7.89", "N 0.41 7.23 7.76", "Si 4.75 7.97 7.73", "Si 6.37 0.85 7.64", "Si 3.63 2.21 7.61", "Si 10.18 5.85 7.44", "N 7.29 2.28 7.31", "N 5.08 6.28 7.25", "N 2.34 5.54 7.21", "N 7.23 7.60 7.13", "Si 2.00 7.20 7.10", "Si 10.37 0.26 7.00", "Si 3.93 5.09 6.85", "N 2.99 10.46 6.83", "N 9.75 10.15 6.34", "N 7.05 10.64 6.30", "Si 6.48 6.24 6.23", "N 5.03 8.76 6.18", "Si 6.74 8.97 6.14", "N 3.01 2.20 6.00", "N 7.29 4.75 5.92", "Si 7.45 3.04 5.80", "N 9.85 5.95 5.79", "Si 3.48 9.26 5.66", "Si 2.10 0.75 5.62", "N 0.41 1.13 5.61", "N 2.37 7.85 5.54", "N 3.94 4.81 5.14", "N 9.09 3.27 4.99", "Si 8.70 4.95 4.91", "N 7.90 8.59 4.90", "N 6.38 2.14 4.84", "Si 9.29 9.66 4.78", "Si 2.89 3.43 4.77", "Si 6.70 0.46 4.71", "N 6.18 6.62 4.52", "Si 10.62 2.41 4.50", "N 3.26 10.44 4.43", "Si 10.28 6.88 4.40", "N 1.19 3.55 4.28"]}, "run_times": ["r²SCAN+rVV10 relaxation of the starting surface in our DFT code, with other functionals' single points, 2 runs (95 atoms): 341 to 442 s each on 16 vCPUs (AMD EPYC, Intel Xeon 6975P-C).", "r²SCAN+rVV10 relaxations of a gas in our DFT code, with other functionals' single points, 3 runs (2 to 5 atoms): 56 to 1,851 s each on 8 vCPUs (AMD EPYC).", "relaxations with the treatment undone, on the learned potential PET-MAD-S (1.6): 58 s on 16 vCPUs (AMD EPYC 9755).", "HSE06 single points in our DFT code, from r²SCAN+rVV10's states, 2 runs (95 to 107 atoms): 28 to 54 s each on one H100.", "basin hopping on the learned potentials PET-MAD-XS and PET-MAD-S (1.6), 7 runs (107 atoms): 2,898 to 4,917 s each on 16 vCPUs (AMD EPYC, Intel Xeon).", "random changes to structures, with no calculation, 2 runs: 5 to 10 s each on 4 vCPUs (AMD EPYC).", "relaxations with a learned potential, and not DFT, 6 runs (107 atoms): 2 to 42 s each on one shared H100.", "r²SCAN+rVV10 relaxations of a coverage's candidates in our DFT code, with other functionals' single points, 4 runs (107 atoms): 572 to 2,185 s each on 16 vCPUs (AMD EPYC 9755, Intel Xeon 6975P-C).", "r²SCAN+rVV10 relaxations of the surfaces that products leave behind, in our DFT code, with other functionals' single points (102 atoms): 1,147 s on 16 vCPUs (AMD EPYC 9755)."]}